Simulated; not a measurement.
{"formula": "YRhZnGe2", "space_group": "I-4m2", "property": "orbital make-up of the electronic states", "method": {"name": "r²SCAN, with Löwdin's projections of the states", "program": "our DFT code", "known_error": "In our tests on 61 crystals, our DFT code and VASP agreed within 0.05 eV on a centre and 1 point on a share nine times in ten, but another choice of orbitals often changes a share by 10 to 60% of itself, and typically moves a centre by 0.1 eV, or by 0.3 for an early metal's d and 0.7 for a metal's p."}, "notes": ["Our DFT code projects the states on free atoms' orbitals, made orthogonal by Löwdin's method, and our own script averages over energy, so counts and shares are approximate.", "A shell's centre is the mean energy of the middle 80% of its filled states, over all its element's atoms, and its marks are the means around their 10% and 90% points. Its count includes its share of the bonds, so a formally empty shell has one too.", "In our tests against measurement (in arXiv:1505.05245 and arXiv:2007.11150), r²SCAN put the d states of Zn and Cd 1.6 to 3.2 eV too high.", "Energies are from the Fermi level, and states are counted down to −12 eV, or −17 for Y 4d, Zn 3d, Ge 4s and Ge 4p. A shell may have gaps between its marks, so its centre is a mean and needn't be a level. Weight in a distant band can pull a mark far out, and the centre too.", "Densities of states are of both spins, and are converged to about 5%, except beside narrow peaks and in dips. Those at the Fermi level are averaged over about 0.1 eV, so beside a steep edge they take in its tail.", "The rest of the states lies in shells that aren't named, such as most elements' outer s, or in no orbital, as between the atoms. Most metals' empty p shells aren't projected on, so their neighbours' counts and shares take in part of that weight.", "The d shell of Y is wide enough to take in part of the neighbours' states, so its weight in the filled states and at the Fermi level can be too high."], "values": {"filled_shells": {"Y 4d": {"electrons_per_atom": 2.2, "centre_eV": -2.54, "lower_mark_eV": -8.4, "upper_mark_eV": -0.3}, "Rh 4d": {"electrons_per_atom": 8.5, "centre_eV": -2.5, "lower_mark_eV": -4.5, "upper_mark_eV": -0.7}, "Zn 3d": {"electrons_per_atom": 9.9, "centre_eV": -7.72, "lower_mark_eV": -8.0, "upper_mark_eV": -7.3}, "Ge 4s": {"electrons_per_atom": 1.4, "centre_eV": -9.44, "lower_mark_eV": -11.2, "upper_mark_eV": -4.3}, "Ge 4p": {"electrons_per_atom": 3.2, "centre_eV": -3.55, "lower_mark_eV": -7.2, "upper_mark_eV": -0.8}}, "states_at_the_fermi_level_per_eV_per_atom": 0.33, "mean_states_per_eV_per_atom_in_ranges_from_the_fermi_level": {"−1.5 to 0 eV": 0.65, "−0.3 to 0 eV": 0.48, "0 to 0.3 eV": 0.27, "0 to 1.5 eV": 0.24}, "shares_at_the_fermi_level_percent": {"Y 4d": 31, "Rh 4d": 30, "Ge 4p": 26, "Ge 4s": 3, "Zn 3d": 1, "the rest": 8}, "states_at_the_fermi_level_per_eV_per_atom_of_its_element": {"Y 4d": 0.51, "Rh 4d": 0.5, "Zn 3d": 0.015, "Ge 4s": 0.025, "Ge 4p": 0.22}}, "structure": {"cell": {"a": 4.027, "c": 10.8}, "sites": [["Y", "2a", 0, 0, 0], ["Rh", "2c", 0, 0.5, 0.25], ["Zn", "2d", 0, 0.5, 0.75], ["Ge", "4e", 0, 0, 0.3861]], "relaxed_in": "r²SCAN", "starting_structure": "a calculated one from the Alexandria database"}, "ground_state": {"method": "r²SCAN", "program": "our DFT code", "energy_above_hull_meV_per_atom": 33, "magnetic_order": "none"}, "notes_on_the_results": {"notes": ["Within 1.5 eV of the Fermi level the density of states, per eV and atom and averaged over about 0.1 eV, is highest (0.80) at −1.40 eV. It stays above half of that from −1.78 to −0.08 eV, which reaches beyond those 1.5 eV. Within 1.5 eV of the Fermi level it is lowest (0.17) at +0.95 eV."]}, "run_times": {"this_property": ["Our DFT code, r²SCAN single point with density of states (5 atoms, 10×10×10 k-mesh, 17×17×17 k-mesh for the density of states): 51 s on 4 vCPUs (AMD EPYC)."]}}